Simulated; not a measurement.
{"formula": "MgGeBr4", "space_group": "C2/m", "property": "spin–orbit splittings at the band edges", "method": {"name": "r²SCAN with spin–orbit coupling", "program": "dft", "known_error": "In our tests on 11 semiconductors with no atom heavier than tellurium, r²SCAN's split-off energies were typically 5% under the measured ones (in Carrier and Wei, arXiv:cond-mat/0403409), while its gaps are usually too narrow, and its spin splittings have had only one test against measurement (Sakano et al., arXiv:1205.3005)."}, "notes": ["The bands, and so the gap, were made self-consistent with spin–orbit coupling, with no atom moved.", "The crystal has an inversion, which with time reversal keeps every level twofold, so no band's spins are split.", "Coordinates of k are in the reciprocal axes of the conventional cell.", "The remaining notes are on the crystal's structure and ground state.", "The gap of a halide in r²SCAN+rVV10 is typically 25 to 35% too narrow, by our tests."], "values": {"r²SCAN_gap_without_the_coupling_eV": 2.86, "r²SCAN_gap_with_the_coupling_eV": 2.82, "valence_top_at": "zone-boundary point k = (0, 0, 0.5)", "conduction_bottom_at": "zone-boundary point k = (1, 0, 0)", "valence_spin_splitting_meV": 0, "valence_spin_splitting_coefficient_α_eV_Å": 0, "conduction_spin_splitting_meV": 0, "conduction_spin_splitting_coefficient_α_eV_Å": 0}, "structure": {"cell": {"a": 14.239, "b": 3.901, "c": 6.854, "beta": 118.25}, "sites": [["Mg", "2a", 0, 0, 0], ["Ge", "2d", 0, 0.5, 0.5], ["Br", "4i", 0.1246, 0, 0.8053], ["Br", "4i", 0.3789, 0, 0.7249]], "relaxed_in": "r²SCAN+rVV10", "starting_structure": "a calculated one from the Alexandria database"}, "ground_state": {"method": "r²SCAN+rVV10", "program": "dft", "energy_above_hull_meV_per_atom": 14, "magnetic_order": "none"}, "notes_on_the_results": {"notes": ["Without the coupling, neither edge is a threefold level that lies clear of the other bands, so no split-off energy is given."]}, "run_times": {"this_property": ["r²SCAN single point, 2 runs (6 atoms): 6 s (60 k-points) and 13 s (240 k-points) on 4 vCPUs (Intel Xeon).", "r²SCAN single point with band energies, 2 runs (6 atoms, 60 k-points): 7 s (bands at 21 k-points) and 15 s (bands at 126 k-points) on 4 vCPUs (Intel Xeon).", "r²SCAN+SOC single point with band energies (6 atoms, 60 k-points, with a search for the band edges over many further k-points): 5 s on 16 vCPUs (AMD EPYC).", "Together these used 4.1 vCPU-minutes."]}}